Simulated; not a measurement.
{"formula": "Cd2CoF6", "space_group": "P4_2/mnm", "property": "band gap", "method": {"name": "HSE06, without phonons or spin–orbit coupling", "program": "dft", "known_error": "In our tests on 44 magnetic insulators of 3d metals, HSE06 missed the measured gap, mostly an edge of absorption, by 0.7 eV on average, and was usually too wide."}, "notes": ["Whether the gap is direct is judged in the zone of the magnetic cell, which is twice as large as the crystal's primitive cell and folds its bands.", "Excitations within a partly filled d shell can absorb light far below this gap.", "The remaining notes are on the crystal's structure and ground state.", "r²SCAN+U can choose the wrong magnetic order, or give one to a crystal that really has none."], "caution": "The crystal's structure or ground state is in some doubt; see the notes after the results.", "values": {"band_gap_eV": 3.4, "gap_type": "direct", "least_direct_gap_eV": 3.4, "sizes_of_the_largest_moments_within_atomic_spheres_μB": {"Co": 2.66}}, "structure": {"cell": {"a": 4.967, "c": 10.204}, "sites": [["Cd", "4e", 0, 0, 0.3341], ["Co", "2a", 0, 0, 0], ["F", "4f", 0.2896, 0.2896, 0], ["F", "8j", 0.3134, 0.3134, 0.3442]], "relaxed_in": "r²SCAN+U (U = 2.3 eV on Co)", "starting_structure": "a calculated one from the Alexandria database"}, "ground_state": {"method": "r²SCAN+U", "program": "dft", "energy_above_hull_meV_per_atom": 38, "band_gap_eV": 2.51, "magnetic_order": "antiferromagnetic", "kind_of_order_is_decided_in_this_method": false}, "notes_on_the_results": {"notes": ["The remaining notes are on the crystal's structure and ground state.", "The magnetic order is undecided, since the lowest states are too close to rank with confidence.", "The gap depends on the order: in r²SCAN+U and on the same k-points, another state, with a net moment of 3.0 μB per formula unit, has a gap that is 0.08 eV narrower."]}, "run_times": {"this_property": ["HSE06 single point with band energies (36 atoms, 20 k-points, bands at 6 k-points, spin-polarised): 2.1 min on 32 vCPUs (Intel Xeon)."]}}